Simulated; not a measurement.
{"formula": "Mn2Pd8Te", "space_group": "Immm", "property": "electric field gradients and quadrupole couplings", "method": {"name": "r²SCAN", "program": "our DFT code", "known_error": "In our tests on 74 crystals, none a known magnet or with a U, 83 quadrupole couplings lay typically 10% from the measured ones, but small ones can be far off, and in four salts with nearly degenerate d orbitals Fe's Mössbauer splittings were mostly 1.6 to 3 times too large."}, "notes": ["The gradients are for atoms at rest. Vzz is the tensor's principal value of largest size. A coupling is the size of eQVzz/h, for the isotope's tabulated quadrupole moment Q (Stone, IAEA, INDC(NDS)-0833, 2021). A site's number counts its element's sites in the structure's order.", "Spin–orbit coupling is left out, which can move the gradients at and beside Te. In our tests it moved some heavy elements' by next to nothing, and Bi's in Bi₂Se₃ by over half.", "The remaining notes are on the crystal's structure and ground state.", "r²SCAN can give a metal moments that are too large, or that the real one lacks, and can choose the wrong order."], "caution": "Some of these results are doubtful; see the notes after them.", "values": {"sites": {"Mn": {"Vzz_1e21_V_per_m2": -0.83, "asymmetry": 0.67, "Vzz_axis": "along a", "isotope": "55Mn", "quadrupole_coupling_size_MHz": 6.65, "highest_NQR_line_MHz": 1.86}, "Pd1": {"Vzz_1e21_V_per_m2": 3.84, "asymmetry": 0.7, "isotope": "105Pd", "quadrupole_coupling_size_MHz": 61.2, "highest_NQR_line_MHz": 17.0}, "Pd2": {"Vzz_1e21_V_per_m2": -1.83, "asymmetry": 0.97, "isotope": "105Pd", "quadrupole_coupling_size_MHz": 29.3, "highest_NQR_line_MHz": 7.79}, "Pd3": {"Vzz_1e21_V_per_m2": 2.8, "asymmetry": 0.36, "isotope": "105Pd", "quadrupole_coupling_size_MHz": 44.6, "highest_NQR_line_MHz": 13.1}, "Te": {"Vzz_1e21_V_per_m2": 10.0, "asymmetry": 0.84}}}, "structure": {"cell": {"a": 4.511, "b": 5.757, "c": 13.748}, "sites": [["Mn", "4i", 0, 0, 0.1863], ["Pd", "4g", 0, 0.2379, 0], ["Pd", "4j", 0.5, 0, 0.3186], ["Pd", "8l", 0, 0.2637, 0.3519], ["Te", "2c", 0.5, 0.5, 0]], "relaxed_in": "r²SCAN", "starting_structure": "a calculated one from the Alexandria database"}, "ground_state": {"method": "r²SCAN", "program": "our DFT code", "energy_above_hull_meV_per_atom": 72, "magnetic_order": "antiferromagnetic"}, "notes_on_the_results": {"notes": ["By Löwdin's projections, Mn's d orbitals hold 5.38 electrons, and dxy + dx²−y² − (dxz + dyz)/2 − dz² is 0.00, with z along the axis of Vzz. These counts move charge from anions to cations, so they compare only between sites with like neighbours, and to about 0.03 electron. A positive imbalance makes Vzz more positive, but uneven p orbitals, which aren't counted, often outweigh it.", "The gradient at Pd1, Pd2 and Pd3 is what is left of large parts that cancel. In our repeats of gradients over 0.3 × 10²¹ V/m² that passed our other checks, our DFT code's and VASP's sizes differed by over a quarter at 3 of 36 sites of Pd and 12 of 55 of Pt.", "At Pd1, Pd2, Pd3 and Te, a coarser mesh of k-points may change the gradient by up to a quarter, or by 0.04 × 10²¹ V/m² where it is small.", "The gradients are those of the magnetic state, whose order, uneven filling of the orbitals or slight distortion can give a site a gradient or an asymmetry that the structure's symmetry forbids. Where it makes a site's atoms differ, the largest is given. Vzz runs from +2.68 to +2.80 at Pd3. An NQR line leaves out the hyperfine field of that order, which would split it.", "Where the asymmetry is near 1, Vzz's sign and axis say little."]}, "run_times": {"this_property": ["Our DFT code, r²SCAN single point with electric field gradients, 2 runs (22 atoms, spin-polarised): 2.6 min (288 k-points) and 3.7 min (576 k-points) on 16 vCPUs (Intel Xeon).", "Our DFT code, r²SCAN single point (22 atoms, 288 k-points, spin-polarised): 2.7 min on 16 vCPUs (Intel Xeon).", "Together these used 2.4 vCPU-hours."]}}